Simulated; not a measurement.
{"formula": "K2PbCuCl6", "space_group": "P2_1/c", "property": "magnetic ground state among collinear orders", "method": {"name": "r²SCAN+U+rVV10 (U = 3 eV on Cu)", "program": "dft", "known_error": "It can choose the wrong order, or give one to a crystal that really has none, and on three antiferromagnets of divalent Cu in our tests, r²SCAN with a U made the strongest coupling 1.3 to 1.9 times the measured one. Its competing phases and elements may have used any of our builds. Put on one zero, their energies agreed within 0.13 meV per atom in nine of ten, but about one magnetic run in fifty ended in another state."}, "notes": ["The moments are spins alone, and a site's is that within a sphere whose radius is about 0.4 of its atom's shortest bond.", "A label such as Cl1 counts that element's sites, in the structure's order.", "The values with spin–orbit coupling rest on a further run, with no atom moved and the spins started along c. All the others leave it out.", "In our tests on five chlorides and bromides, the gap in r²SCAN with a U was up to 1.5 eV too narrow.", "Where Cu is beyond divalent, the gap and the moments can be false: r²SCAN with a U gave both to LaCuO₃, whose films are paramagnetic metals (Wang et al., arXiv:2504.07369, 2025)."], "caution": "Some of these results are doubtful; see the notes after them.", "structure": {"cell": {"a": 7.087, "b": 7.534, "c": 12.279, "beta": 126.56}, "sites": [["K", "4e", 0.274, 0.0788, 0.7486], ["Pb", "2a", 0, 0, 0], ["Cu", "2d", 0.5, 0, 0.5], ["Cl", "4e", 0.181, 0.0229, 0.279], ["Cl", "4e", 0.2562, 0.6812, 0.0449], ["Cl", "4e", 0.3759, 0.2094, 0.0528]], "relaxed_in": "r²SCAN+U+rVV10 (U = 3 eV on Cu)", "starting_structure": "a calculated one from the Alexandria database"}, "values": {"magnetic_order": "antiferromagnetic", "kind_of_order_is_decided_in_this_method": true, "net_moment_μB_per_formula_unit": 0.0, "site_moments_μB": {"Cu": [0.59, -0.59], "Cl1": [0.06, -0.06], "Cl2": [0.04, -0.04]}, "with_spin_orbit": {"sizes_of_spin_moments_μB": {"Cu": 0.58}}, "without_it_on_the_same_k_points": {"sizes_of_spin_moments_μB": {"Cu": 0.59}}, "list_of_orders": [{"order": "the ground state's order (spins opposed in 1/3 of the Cu–Cu pairs at 7.09 Å and all at 7.20 Å)", "energy_meV_per_magnetic_atom": -15.0}, {"order": "spins opposed in all of the Cu–Cu pairs at 7.09 Å and none at 7.20 Å", "energy_meV_per_magnetic_atom": -13.6}, {"order": "spins opposed in 1/3 of the Cu–Cu pairs at 7.09 Å and half at 7.20 Å", "energy_meV_per_magnetic_atom": -13.2}, {"order": "spins opposed in 2/3 of the Cu–Cu pairs at 7.09 Å and all at 7.20 Å", "energy_meV_per_magnetic_atom": -8.9}, {"order": "parallel spins", "energy_meV_per_magnetic_atom": 0}]}, "ground_state": {"method": "r²SCAN+U+rVV10", "program": "dft", "energy_above_hull_meV_per_atom": 50}, "notes_on_the_results": {"notes": ["By their coarse meshes of k-points, the list's energies can be several meV off.", "Spins are opposed in 1/3 of the Cu–Cu pairs at 7.09 Å and in all at 7.20 Å. The spins form alternating (1 0 −2) layers, 5.8 Å apart. With its spins parallel, the net moment is 1.00 μB per formula unit, which counts the spin outside the spheres too.", "This is the lowest state found from seven collinear starts. The list's distances and energies, per Cu, are from rougher runs with fewer k-points, on the structure relaxed from parallel spins. With the full k-points, and relaxed only where that promised a gain, this state lies 14.7 meV per Cu below parallel spins. Relaxing this order promised next to no gain, so its structure is the one to which the parallel start relaxed. The list leaves out further states, from −6.1 up.", "The electrons with a U may settle in several states, and this is the lowest that a search found in this cell.", "The ground state's band edges weren't searched for again with spin–orbit coupling, so its gap with that may be too wide."]}}